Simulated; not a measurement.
{"material": "amorphous SiO₂/largely crystalline HfO₂ with an oxide layer of Mo, at 3.6×10¹⁴ cations/cm²", "family": "thinner and thicker dipole layers between amorphous silica and largely crystalline hafnia", "design": {"dopant": "Mo", "codopant": null, "share": 50, "cations": 4}, "added_cations_1e14_per_cm2": {"Mo": 3.63}, "method": "Learned potentials made this structure. NEP89 quenched the two films, and PET-MAD relaxed them, and then, with every mass set to 25 u, melted the middle of the stack at 5000 K, held it at 3200 K for 4.5 ps, cooled it to 1400 K in 9 ps and then to 100 K, and relaxed it. r²SCAN at 500 eV (PAW, Γ point, dipole correction) then relaxed it for up to 12 steps, towards 0.12 eV/Å. Atoms tagged 0 stayed where the potentials put them, and those tagged 2 moved as one body. The undoped stacks' and crystalline oxides' values were calculated beforehand in the DFT code, with the same PAW files. A threshold shift is the vacuum step of a blank, which is the same stack with a layer of HfO₂, less this stack's. The blank's layer has as many cations as this one. What HSE06 adds to the blank is taken from a blank with eight. No cell was tested for whether bonds still join the silica to the hafnia.", "check_against_measurements": "At this dose the method failed its check. With La, Al and Y, mean shifts from the blank were 0.165 V off, where predicting no shift gives 0.166, though the three came out in the measured order. From the stack with no layer, which wasn't the check's zero, they were 0.05 V off. The measured values were interpolated or scaled from other doses, and the other elements and quantities are unchecked at this one. No measured shift was compared for Mo.", "limits": "There is no silicon channel, gate metal or fixed charge, and the layer was put at the interface by hand. The potentials have no explicit long-range electrostatics. PET-MAD's energies favour large dipoles more than r²SCAN's do, so it probably exaggerates differences between layers. The slab's free faces can set its gap. The melt's height is fixed by an assumed volume for each oxide, which the added thickness mostly repeats.", "note": "This is one small glass. Its step scatters from glass to glass by 0.6 to 1.2 V, depending on the layer, so only the mean of many is a prediction. A state's shares are as the DFT code divides it among the atoms, and another division would give other shares.", "zero_of_the_shifts": "The blank only adds HfO₂ to HfO₂, which should shift nothing, yet its vacuum step lies 0.21 ± 0.05 V from that of the stack with no layer, for an unknown cause. So the zero of these shifts is unsure by about that much, and those from the blank were mostly more negative than the measured ones. This layer's mean shift is negative from the blank and positive from the stack with no layer, so the calculation doesn't show which way it moves a threshold.", "r2SCAN": {"vacuum_step_hafnia_less_silica_eV": -0.403, "slab_gap_eV": 2.033, "highest_filled_state_shares": {"Si": 0.0, "O": 0.93, "Hf": 0.07, "Mo": 0.0}, "lowest_empty_state_shares": {"Si": 0.0, "O": 0.38, "Hf": 0.03, "Mo": 0.58}, "threshold_shift_V": -1.29, "largest_force_left_eV_per_angstrom": 0.06, "dopants": {"Mo": {"effective_coordination_number": 4.08, "oxygen_bond_angstrom": 1.801, "share_of_its_oxygens_on_Si": 0.28, "share_of_its_oxygens_on_Hf": 0.5}}, "Si_O_Si_bridges": 43, "oxygens_on_one_Si": 10, "O_O_bonds": 0}, "structure_from_the_learned_potentials": {"cell_angstrom": [10.5, 10.5, 29.0], "elements": "Si Si O O O Si O Si Si O O Si O O Si O O O O O O Si O O Si Si Si Si O O O Si O O O O Si O Si O O O O O Si O O O Si O O Si O Si O O Si O O O Si O Si O O O O O Si O Si O Hf O Hf O O O O O O O O O Hf Hf Hf Hf O O O O O O O Hf Hf Hf O O O O O Hf Hf O O O O Hf O Hf O O O Hf O Hf Hf O Hf O O Hf O O O O Hf Hf Hf O Hf O O O O O Hf O Hf O O O O O O Mo O O Mo O O O O Mo O Mo O O", "tags": "1101001110111000010010110100001001100010000000110111110001011111001110111111111111212121212221121122212222212222121221221212122121211121211112221111111111111111", "positions_angstrom": [[7.897, 9.542, 12.894], [5.548, 7.44, 9.641], [6.332, 1.3, 5.358], [0.242, 5.294, 13.359], [5.314, 8.679, 8.565], [4.929, 1.329, 6.212], [5.332, 2.677, 10.732], [8.226, 4.971, 10.433], [2.646, 0.41, 13.016], [9.841, 3.925, 7.085], [8.802, 6.524, 10.2], [6.508, 1.38, 13.763], [1.104, 3.326, 11.767], [1.359, 10.039, 5.604], [8.41, 9.022, 7.552], [3.289, 8.158, 5.785], [5.456, 6.79, 6.581], [7.86, 8.47, 11.663], [3.045, 9.826, 7.797], [9.927, 9.384, 7.123], [4.373, 6.383, 10.132], [8.284, 3.799, 7.547], [2.862, 2.46, 9.988], [2.945, 9.989, 16.31], [10.483, 0.13, 6.25], [0.212, 9.399, 12.267], [7.74, 1.018, 6.132], [6.879, 6.454, 7.276], [4.402, 2.863, 6.292], [0.426, 1.409, 7.12], [3.611, 1.45, 12.268], [3.821, 6.833, 6.564], [3.861, 0.31, 5.521], [3.523, 7.147, 17.555], [9.748, 2.886, 13.646], [8.003, 7.577, 6.947], [0.567, 2.962, 7.511], [3.082, 6.84, 8.042], [1.614, 3.448, 10.239], [7.867, 2.301, 7.119], [8.279, 9.181, 9.144], [9.19, 0.723, 5.378], [6.716, 6.516, 8.895], [3.444, 5.372, 5.937], [4.472, 10.071, 8.571], [1.948, 3.514, 6.937], [5.272, 0.903, 14.669], [4.292, 0.205, 10.062], [2.856, 9.693, 6.167], [9.268, 4.269, 11.429], [6.794, 4.857, 11.227], [3.258, 5.692, 9.178], [5.483, 8.189, 11.128], [9.183, 2.181, 14.989], [8.104, 3.951, 9.138], [0.556, 2.949, 9.129], [3.469, 4.04, 6.887], [0.712, 8.325, 13.382], [7.447, 10.14, 6.914], [6.444, 2.846, 13.068], [5.804, 3.737, 11.881], [9.144, 3.082, 16.29], [10.33, 3.946, 12.583], [1.391, 0.003, 12.075], [3.98, 4.497, 8.392], [5.157, 0.792, 7.745], [2.021, 5.039, 9.977], [6.823, 0.241, 12.633], [4.057, 1.683, 10.727], [7.414, 4.981, 6.851], [8.826, 8.17, 10.404], [7.775, 1.459, 14.76], [7.54, 6.07, 19.494], [5.093, 5.398, 15.184], [4.585, 0.912, 19.489], [2.565, 2.816, 20.004], [7.281, 6.852, 17.623], [4.537, 4.517, 12.54], [7.54, 4.252, 18.693], [1.096, 7.306, 17.685], [3.54, 4.363, 17.514], [2.325, 6.082, 15.357], [2.458, 9.556, 23.634], [6.494, 8.044, 19.832], [2.456, 2.872, 22.108], [0.85, 1.384, 19.553], [5.956, 8.121, 22.114], [4.871, 10.46, 16.357], [4.206, 6.718, 21.628], [5.402, 5.761, 19.264], [9.458, 9.552, 23.638], [7.706, 9.24, 21.821], [2.456, 1.496, 23.58], [2.166, 8.115, 19.985], [9.498, 7.085, 15.628], [4.208, 0.207, 23.205], [2.461, 8.925, 18.178], [9.325, 3.888, 18.116], [2.457, 6.746, 23.583], [0.707, 9.24, 21.818], [0.709, 6.719, 21.627], [9.964, 2.894, 19.67], [0.706, 3.99, 21.815], [5.956, 2.873, 22.108], [7.708, 0.206, 23.206], [2.454, 4.305, 23.635], [7.705, 6.72, 21.627], [2.128, 5.478, 19.261], [4.205, 1.469, 21.624], [7.707, 5.456, 23.207], [0.709, 1.468, 21.622], [9.457, 2.872, 22.108], [8.233, 9.537, 17.537], [5.958, 4.301, 23.637], [5.408, 2.855, 19.926], [4.206, 5.456, 23.209], [7.708, 1.468, 21.624], [7.908, 8.196, 16.185], [0.707, 5.456, 23.206], [9.457, 6.743, 23.581], [8.065, 9.744, 19.488], [4.207, 3.99, 21.82], [3.333, 6.738, 12.976], [9.457, 8.122, 22.112], [9.344, 8.038, 20.006], [4.21, 9.242, 21.817], [9.457, 1.492, 23.577], [9.558, 5.637, 19.118], [2.458, 8.123, 22.111], [4.095, 4.242, 19.536], [0.708, 0.207, 23.204], [2.6, 8.293, 10.809], [5.389, 7.61, 18.149], [2.482, 0.215, 19.257], [5.956, 9.55, 23.642], [4.459, 9.408, 18.442], [9.457, 4.303, 23.635], [3.586, 9.511, 13.104], [0.552, 6.768, 14.569], [4.754, 1.432, 17.593], [0.513, 6.924, 19.573], [5.958, 1.49, 23.575], [7.707, 3.99, 21.818], [5.954, 6.741, 23.583], [6.392, 0.239, 19.675], [10.2, 0.903, 15.298], [0.706, 4.733, 17.094], [1.282, 0.611, 16.144], [9.4, 10.183, 12.799], [10.313, 8.664, 10.852], [3.768, 5.058, 14.201], [1.33, 1.894, 17.314], [0.696, 9.818, 17.18], [7.654, 8.84, 14.3], [9.793, 0.224, 19.575], [3.796, 8.1, 11.962], [3.114, 3.593, 14.713], [2.229, 5.574, 17.393], [2.163, 0.934, 14.445], [5.85, 8.655, 16.387]]}, "structure_after_r2SCAN": {"cell_angstrom": [10.5, 10.5, 29.0], "elements": "Si Si O O O Si O Si Si O O Si O O Si O O O O O O Si O O Si Si Si Si O O O Si O O O O Si O Si O O O O O Si O O O Si O O Si O Si O O Si O O O Si O Si O O O O O Si O Si O Hf O Hf O O O O O O O O O Hf Hf Hf Hf O O O O O O O Hf Hf Hf O O O O O Hf Hf O O O O Hf O Hf O O O Hf O Hf Hf O Hf O O Hf O O O O Hf Hf Hf O Hf O O O O O Hf O Hf O O O O O O Mo O O Mo O O O O Mo O Mo O O", "tags": "1101001110111000010010110100001001100010000000110111110001011111001110111111111111212121212221121122212222212222121221221212122121211121211112221111111111111111", "positions_angstrom": [[8.184, 9.623, 12.844], [5.583, 7.447, 9.632], [6.332, 1.3, 5.358], [0.454, 5.282, 13.322], [5.314, 8.679, 8.565], [4.929, 1.329, 6.212], [5.445, 2.686, 10.636], [8.307, 4.991, 10.416], [2.822, 0.405, 12.908], [9.841, 3.925, 7.085], [8.862, 6.54, 10.125], [6.74, 1.441, 13.708], [1.19, 3.287, 11.729], [1.359, 10.039, 5.604], [8.41, 9.022, 7.552], [3.289, 8.158, 5.785], [5.456, 6.79, 6.581], [8.055, 8.481, 11.684], [3.045, 9.826, 7.797], [9.927, 9.384, 7.123], [4.398, 6.401, 10.124], [8.284, 3.799, 7.547], [2.932, 2.465, 9.925], [3.321, 10.142, 16.266], [10.483, 0.13, 6.25], [0.442, 9.401, 12.082], [7.74, 1.018, 6.132], [6.879, 6.454, 7.276], [4.402, 2.863, 6.292], [0.426, 1.409, 7.12], [3.761, 1.509, 12.225], [3.821, 6.833, 6.564], [3.861, 0.31, 5.521], [3.983, 7.192, 17.43], [9.881, 2.892, 13.594], [8.003, 7.577, 6.947], [0.567, 2.962, 7.511], [3.082, 6.84, 8.042], [1.666, 3.428, 10.204], [7.867, 2.301, 7.119], [8.279, 9.181, 9.144], [9.19, 0.723, 5.378], [6.716, 6.516, 8.895], [3.444, 5.372, 5.937], [4.472, 10.071, 8.571], [1.948, 3.514, 6.937], [5.49, 0.916, 14.557], [4.336, 0.212, 10.053], [2.856, 9.693, 6.167], [9.384, 4.342, 11.41], [6.881, 4.894, 11.204], [3.275, 5.701, 9.182], [5.631, 8.159, 11.113], [9.399, 2.229, 14.988], [8.104, 3.951, 9.138], [0.556, 2.949, 9.129], [3.469, 4.04, 6.887], [0.962, 8.315, 13.177], [7.447, 10.14, 6.914], [6.601, 2.884, 12.983], [5.905, 3.737, 11.806], [9.456, 3.186, 16.242], [10.453, 3.962, 12.55], [1.627, -0.0, 11.887], [3.98, 4.497, 8.392], [5.157, 0.792, 7.745], [2.038, 5.035, 9.961], [7.124, 0.325, 12.581], [4.149, 1.72, 10.672], [7.414, 4.981, 6.851], [8.925, 8.179, 10.366], [7.953, 1.568, 14.775], [8.033, 6.158, 19.414], [5.446, 5.366, 14.974], [5.046, 0.96, 19.417], [3.086, 2.862, 19.904], [7.74, 6.93, 17.541], [4.598, 4.482, 12.413], [8.014, 4.325, 18.66], [1.556, 7.339, 17.611], [4.019, 4.429, 17.439], [2.667, 6.088, 15.252], [2.977, 9.613, 23.544], [6.978, 8.105, 19.758], [2.975, 2.929, 22.018], [1.341, 1.467, 19.469], [6.474, 8.178, 22.024], [5.261, 10.521, 16.304], [4.725, 6.775, 21.538], [5.889, 5.832, 19.177], [9.977, 9.609, 23.548], [8.225, 9.297, 21.731], [2.974, 1.553, 23.491], [2.658, 8.175, 19.882], [9.934, 7.191, 15.552], [4.727, 0.264, 23.116], [2.902, 8.977, 18.074], [9.787, 3.945, 18.069], [2.976, 6.803, 23.493], [1.226, 9.296, 21.728], [1.228, 6.776, 21.537], [10.434, 2.962, 19.624], [1.225, 4.046, 21.725], [6.475, 2.93, 22.018], [8.226, 0.262, 23.117], [2.973, 4.362, 23.545], [8.224, 6.777, 21.538], [2.611, 5.537, 19.203], [4.724, 1.526, 21.534], [8.226, 5.513, 23.117], [1.228, 1.525, 21.532], [9.976, 2.929, 22.018], [8.666, 9.637, 17.479], [6.477, 4.358, 23.547], [5.913, 2.906, 19.827], [4.725, 5.513, 23.119], [8.227, 1.525, 21.534], [8.336, 8.3, 16.138], [1.226, 5.512, 23.116], [9.976, 6.8, 23.491], [8.553, 9.834, 19.438], [4.726, 4.047, 21.73], [3.475, 6.721, 12.925], [9.976, 8.179, 22.022], [9.839, 8.112, 19.917], [4.729, 9.299, 21.727], [9.976, 1.549, 23.487], [10.037, 5.707, 19.033], [2.977, 8.179, 22.021], [4.62, 4.287, 19.436], [1.226, 0.264, 23.114], [2.727, 8.308, 10.766], [5.847, 7.677, 18.084], [2.93, 0.263, 19.151], [6.475, 9.607, 23.552], [4.899, 9.465, 18.35], [9.976, 4.36, 23.545], [3.77, 9.522, 13.03], [0.902, 6.796, 14.432], [5.24, 1.495, 17.528], [0.994, 6.977, 19.501], [6.477, 1.547, 23.485], [8.226, 4.047, 21.728], [6.473, 6.798, 23.493], [6.844, 0.28, 19.627], [10.403, 0.955, 15.326], [1.17, 4.757, 17.063], [1.54, 0.61, 16.072], [9.682, 10.237, 12.647], [10.448, 8.665, 10.694], [4.016, 5.016, 14.159], [1.635, 1.895, 17.252], [1.052, 9.749, 17.041], [8.027, 8.978, 14.281], [10.292, 0.289, 19.497], [3.922, 8.084, 11.918], [3.459, 3.534, 14.735], [2.688, 5.623, 17.344], [2.292, 0.888, 14.326], [6.276, 8.72, 16.316]]}, "run_times": ["melt and quench of 2 cells with the learned potential PET-MAD, 64 runs (160 atoms): 2,015 to 5,347 s each on 4 vCPUs (AMD EPYC, Intel Xeon).", "r²SCAN relaxation, 128 runs (160 atoms): 120 to 696 s each on 16 vCPUs (AMD EPYC, Intel Xeon).", "HSE06 single point, 4 runs (160 atoms): 704 to 788 s each on 16 vCPUs (AMD EPYC, Intel Xeon)."]}